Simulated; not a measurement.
{"formula": "NaMnF3", "space_group": "Pnma", "property": "relaxed structure and ground state", "method": {"name": "PBE+D3", "program": "dft", "in_general": "The crystal is relaxed with density functional theory in a plane-wave PAW code, using PBE+D3, with spin. That is PBE, a GGA functional, with the D3(BJ) correction for dispersion forces. DFT starts from a learned potential's guess (PET-MAD or PET-OMat) where that lies near the starting structure, and from the starting structure too where the guess goes far. A few collinear magnetic orders are tried wherever a moment survives, and the relaxation keeps the starting symmetry unless such an order lowers it. All this is at 0 K, for perfectly ordered crystals, without zero-point energy, spin–orbit coupling or a Hubbard U."}, "values": {"volume_Å3_per_atom": 12.85, "density_g_per_cm3": 3.49, "formation_energy_eV_per_atom": -2.527, "band_gap_eV": 2.27, "least_direct_gap_eV": 2.41, "magnetic_order": "antiferromagnetic", "net_spin_moment_μB_per_formula_unit": 0.0, "largest_atomic_spin_moment_μB": 4.14}, "structure": {"cell": {"a": 5.778, "b": 8.022, "c": 5.546}, "sites": [["Na", "4c", 0.0584, 0.25, 0.5162], ["Mn", "4a", 0, 0, 0], ["F", "4c", 0.4474, 0.25, 0.3811], ["F", "8d", 0.1962, 0.5626, 0.3083]], "relaxed_in": "PBE+D3", "starting_structure": "a measured one from the Crystallography Open Database", "before_relaxation": {"space_group": "Pnma", "cell": {"a": 5.747, "b": 8.004, "c": 5.548}, "sites": [["Na", "4c", 0.0532, 0.25, 0.4926], ["Mn", "4a", 0, 0, 0], ["F", "4c", 0.4466, 0.25, 0.3792], ["F", "8d", 0.1935, 0.5578, 0.3124]]}}, "measured": ["Measured at an unlisted temperature: a = 5.747 Å, b = 8.004 Å and c = 5.548 Å (Ricerca Scientifica 39, 21, 1969; COD 1527946). The relaxed volume is 0.7% larger. In the measured cell, the relaxed fractional coordinates put every atom within 0.14 Å of its measured place."], "notes_on_the_results": {"notes": ["Relaxed NaMnF₃: space group Pnma, 20 atoms in the primitive cell, 12.85 Å³ per atom, 3.49 g/cm³", "Neighbours: Na has 8 F at 2.30 to 2.87 Å [1 more F at 3.40 Å]. Mn has 6 F (4 at 2.11 and 2 at 2.13 Å) [MnF₆ octahedron]. F1 has 2 Mn at 2.13 Å and 2 Na at 2.30 and 2.37 Å. F2 has 2 Mn at 2.11 Å and 3 Na (1 at 2.32, 1 at 2.63 and 1 at 2.87 Å). The shortest Na–Mn distance is 3.25 Å and Na–Na 3.88 Å.", "Formation energy: −2.527 eV per atom, from bcc Na (space group Im-3m), antiferromagnetic γ-Mn (space group I4/mmm, not its usual form) and F₂ molecules.", "Magnetism: antiferromagnetic, with no net moment. Spins are opposed in all of the Mn–Mn pairs at 4.01 Å and in none at 5.55 Å. The spins form alternating (110) layers, 2.3 Å apart. The pairs that F bridges at over 140° are Mn–F–Mn at 4.01 Å (140 to 143°), all opposed. The moments within atomic spheres, whose radii are about 0.4 of each atom's shortest bond and so grow with it, are Mn ±4.14 μB.", "This is the lowest state found from 17 collinear starts. On the structure relaxed from parallel spins, rougher runs with fewer k-points give the states these energies in meV per Mn, by the share of Mn–Mn pairs that are opposed: this order (all at 4.01 Å, none at 5.56 Å and none at 5.68 Å), −58; 5/6 at 4.01 Å, none at 5.56 Å and half at 5.68 Å, −50; 2/3 at 4.01 Å, none at 5.56 Å and all at 5.68 Å, −41; 2/3 at 4.01 Å, none at 5.56 Å and half at 5.68 Å, −39; parallel, 0. With each relaxed and with the full k-points, this state lies 60 meV per Mn below parallel spins. The list leaves out further states, from −39 up.", "Band gap (PBE+D3): 2.27 eV, indirect, from the zone-boundary point k = (0, 0.5, 0.5) to Γ. The least direct gap is 2.41 eV, at Γ. Here k is in the reciprocal axes of the conventional cell."]}, "run_times": {"this_calculation": ["PBE+D3 single point, 21 runs (spin-polarised): from 6 s (20 atoms, 24 k-points, light settings) to 36 s (40 atoms, 16 k-points, light settings) on 4 vCPUs, summing to 6.6 min.", "PBE+D3 single point (20 atoms, 150 k-points, spin-polarised): 11 s on 16 vCPUs (AMD EPYC).", "PBE+D3 relaxation, 2 runs (20 atoms, 36 k-points, spin-polarised): 5 s (4 steps) and 15 s (5 steps) on 16 vCPUs (Intel Xeon).", "PBE+D3 single point with band energies, 3 runs (20 atoms, 150 k-points, spin-polarised): from 9 s (bands at 10 k-points) to 19 s (bands at 98 k-points) on 16 vCPUs, summing to 39 s.", "s-dftd3, D3 dispersion energies at several volumes (20 atoms): 1 s on 4 vCPUs (AMD EPYC).", "Together these used 45 vCPU-minutes."]}}